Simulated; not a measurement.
{"formula": "BaCu2F8", "space_group": "C2", "property": "Seebeck coefficient against doping and temperature", "of": {"carriers": "electrons"}, "method": {"name": "Boltzmann equation at a constant relaxation time, on HSE06's bands with spin–orbit coupling, as our own script fitted them to its levels and r²SCAN's", "program": "The DFT code and BoltzTraP2 26.3.1", "known_error": "In our only tests with gaps over 1 eV in r²SCAN, on three oxides and TiCoSb, whose gaps reach 2.2 eV, it fell short of all 14 measured coefficients, typically by a third."}, "notes": ["BoltzTraP2 interpolated the bands from 72 k-points that symmetry leaves distinct, and misses further points near the edges by about 3 meV.", "Each mass is that of one parabolic band with as many electrons and the same conductivity or Seebeck coefficient.", "The values without an axis are for grains of all orientations side by side. In so low a symmetry the axes are the conductivity's principal ones, which are found anew at each doping and temperature.", "While one sign of carrier conducts, the coefficient depends on how the relaxation time changes with energy, and not on its length. The second set of values has scattering in proportion to the density of states, which in doped crystals missed measurements by more, nearly always falling short, and sometimes had the wrong sign.", "Doping only moves the Fermi level in the static crystal's bands, which is crude at 10²¹ per cm³. Phonon drag and polarons are left out, and whether the crystal can be so doped or so heated isn't calculated.", "The remaining notes are on the crystal's structure and ground state.", "In our tests on oxides and fluorides of Cu or Ag that is beyond divalent, the gap in r²SCAN was typically 45 to 65% narrower than HSE06's, which may itself be too wide."], "caution": "Some of these results are doubtful; see the notes after them.", "values": {"net_doping_per_cm3": [1e+18, 1e+19, 1e+20, 1e+21], "seebeck_coefficient_microvolt_per_K": {"300 K": [-808, -610, -411, -211], "600 K": [-840, -642, -443, -242], "900 K": [-853, -655, -456, -255]}, "seebeck_coefficient_with_scattering_by_density_of_states_microvolt_per_K": {"300 K": [-788, -590, -392, -200], "600 K": [-839, -640, -442, -243], "900 K": [-855, -657, -458, -258]}, "seebeck_coefficient_by_axis_microvolt_per_K": {"best conducting": {"300 K": [-807, -608, -410, -210], "600 K": [-837, -638, -440, -238], "900 K": [-850, -652, -453, -252]}, "second": {"300 K": [-805, -606, -408, -209], "600 K": [-854, -656, -457, -257], "900 K": [-865, -666, -468, -267]}, "third": {"300 K": [-816, -618, -420, -222], "600 K": [-839, -641, -442, -241], "900 K": [-853, -654, -456, -254]}}, "conductivity_over_relaxation_time_1e18_per_ohm_m_s": {"300 K": [0.0027, 0.027, 0.27, 2.5], "600 K": [0.0018, 0.018, 0.17, 1.7], "900 K": [0.0013, 0.013, 0.13, 1.2]}, "conductivity_over_relaxation_time_by_axis_1e18_per_ohm_m_s": {"best conducting": {"300 K": [0.0053, 0.053, 0.53, 5.0], "600 K": [0.0034, 0.034, 0.34, 3.2], "900 K": [0.0024, 0.024, 0.24, 2.3]}, "second": {"300 K": [0.0015, 0.015, 0.14, 1.4], "600 K": [0.00094, 0.0094, 0.094, 0.91], "900 K": [0.00073, 0.0073, 0.072, 0.7]}, "third": {"300 K": [0.0013, 0.013, 0.13, 1.2], "600 K": [0.00094, 0.0094, 0.093, 0.89], "900 K": [0.00067, 0.0067, 0.067, 0.64]}}, "fermi_level_above_the_conduction_band_bottom_eV": {"300 K": [-0.19, -0.13, -0.07, -0.01], "600 K": [-0.43, -0.31, -0.19, -0.07], "900 K": [-0.68, -0.5, -0.32, -0.14]}, "conductivity_mass_in_electron_masses": {"300 K": [10, 10, 11, 11], "600 K": [16, 16, 16, 17], "900 K": [22, 22, 22, 23]}, "seebeck_mass_in_electron_masses": {"300 K": [11, 11, 11, 11], "600 K": [7.3, 7.3, 7.3, 6.9], "900 K": [5.4, 5.4, 5.4, 5.1]}, "highest_power_factor_over_relaxation_time_1e10_W_per_m_K2_s": {"300 K": 11, "600 K": 9.8, "900 K": 7.9}, "doping_at_that_power_factor_per_cm3": {"300 K": 1e+21, "600 K": 1e+21, "900 K": 1e+21}, "seebeck_coefficient_at_that_power_factor_microvolt_per_K": {"300 K": -211, "600 K": -242, "900 K": -255}, "gap_of_these_bands_eV": 3.42}, "structure": {"cell": {"a": 12.422, "b": 5.166, "c": 5.544, "beta": 112.14}, "sites": [["Ba", "2a", 0, 0, 0], ["Cu", "4c", 0.2479, 0.0694, 0.7447], ["F", "4c", 0.1072, 0.1801, 0.6924], ["F", "4c", 0.1096, 0.4564, 0.1944], ["F", "4c", 0.1922, 0.9054, 0.4419], ["F", "4c", 0.1947, 0.7482, 0.9613]], "relaxed_in": "r²SCAN", "starting_structure": "a calculated one from the Alexandria database"}, "ground_state": {"method": "r²SCAN", "program": "dft", "energy_above_hull_meV_per_atom": 64, "magnetic_order": "none"}, "notes_on_the_results": {"notes": ["The electrons are so heavy that they may hop rather than move in bands, which the calculation assumes.", "The bands are r²SCAN's, corrected by a fit to HSE06's own levels at 42 k-points. Near the edges the fit misses a point that is left out of it by about 4 meV, on average.", "The bands have a gap of 3.42 eV, against a gap of 1.26 eV in r²SCAN with spin–orbit coupling.", "Within 0.3 eV of their bottom, the conduction bands have minima at the zone-boundary point k = (0, 0, 0.5) (one valley), at the zone-boundary point k = (0, 0, 0.5) (one valley, 0.07 eV higher) and at the zone-boundary point k = (0.5, 0.5, 0) (2 valleys, 0.14 eV higher). Here k is in the reciprocal axes of the conventional cell. Valleys with a barrier of under 15 meV between them count as one.", "The highest power factor is sought among the dopings of 10¹⁷ to 10²¹ per cm³ that give the coefficient the carriers' own sign, and leave the Fermi level within 0.5 eV of the gap. At 300, 600 and 900 K it is still rising at one of those limits."]}, "run_times": {"this_property": ["r²SCAN+SOC single point with band energies, 4 runs (11 atoms, 60 k-points): from 11 s (bands at 8 k-points) to 28 s (bands at 72 k-points) on 16 vCPUs (AMD EPYC), summing to 76 s.", "Gaussian-process model of a hybrid's correction to the bands, 3 runs: 1 to 2 s each on 4 vCPUs (AMD EPYC), summing to 5 s.", "HSE06+SOC single point with band energies, 2 runs (11 atoms, 30 k-points, light settings): 1.7 min (bands at 12 k-points) and 1.9 min (bands at 18 k-points) on 16 vCPUs (AMD EPYC).", "BoltzTraP2, band interpolation and Boltzmann transport (11 atoms, 20 bands, 72 irreducible k-points): 8 s on 4 vCPUs (AMD EPYC).", "BoltzTraP2, band interpolation and search for valleys (11 atoms, 20 bands, 72 irreducible k-points): 3 s on 4 vCPUs (AMD EPYC).", "Together these used 80 vCPU-minutes."]}}